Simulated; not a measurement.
{"formula": "Ca4AsNSe", "space_group": "I4mm", "property": "Seebeck coefficient against doping and temperature", "of": {"carriers": "electrons"}, "method": {"name": "Boltzmann equation at a constant relaxation time, on r²SCAN's bands with spin–orbit coupling", "program": "The DFT code and BoltzTraP2 26.3.1", "known_error": "In our only tests with gaps over 1 eV in r²SCAN, on three oxides and TiCoSb, whose gaps reach 2.2 eV, it fell short of all 14 measured coefficients, typically by a third."}, "notes": ["BoltzTraP2 interpolated the bands from 78 k-points that symmetry leaves distinct, and misses further points near the edges by about 1 meV.", "Each mass is that of one parabolic band with as many electrons and the same conductivity or Seebeck coefficient.", "The values without an axis are for grains of all orientations side by side.", "While one sign of carrier conducts, the coefficient depends on how the relaxation time changes with energy, and not on its length. The second set of values has scattering in proportion to the density of states, which in doped crystals missed measurements by more, nearly always falling short, and sometimes had the wrong sign.", "The highest power factor is sought among the dopings of 10¹⁷ to 10²¹ per cm³ that give the coefficient the carriers' own sign, and leave the Fermi level within 0.5 eV of the gap.", "Doping only moves the Fermi level in the static crystal's bands, which is crude at 10²¹ per cm³. Phonon drag and polarons are left out, and whether the crystal can be so doped or so heated isn't calculated.", "The remaining notes are on the crystal's structure and ground state.", "The gap in r²SCAN is typically 20 to 30% too narrow, by our tests."], "caution": "Some of these results are doubtful; see the notes after them.", "structure": {"cell": {"a": 4.637, "c": 15.121}, "sites": [["Ca", "2a", 0, 0, 0], ["Ca", "2a", 0, 0, 0.3279], ["Ca", "4b", 0, 0.5, 0.1597], ["As", "2a", 0, 0, 0.5237], ["N", "2a", 0, 0, 0.1725], ["Se", "2a", 0, 0, 0.8047]], "relaxed_in": "r²SCAN", "starting_structure": "a calculated one from the Alexandria database"}, "values": {"net_doping_per_cm3": [1e+18, 1e+19, 1e+20, 1e+21], "seebeck_coefficient_microvolt_per_K": {"300 K": [-394, -205, -65, null], "600 K": [-486, -291, -121, null], "900 K": [-543, -347, -166, null]}, "seebeck_coefficient_with_scattering_by_density_of_states_microvolt_per_K": {"300 K": [-342, -158, -36, null], "600 K": [-431, -238, -75, null], "900 K": [-483, -287, -108, null]}, "seebeck_coefficient_by_axis_microvolt_per_K": {"a": {"300 K": [-394, -204, -65, null], "600 K": [-486, -291, -122, null], "900 K": [-544, -348, -168, null]}, "c": {"300 K": [-397, -207, -66, null], "600 K": [-487, -292, -117, null], "900 K": [-534, -338, -150, null]}}, "conductivity_over_relaxation_time_1e18_per_ohm_m_s": {"300 K": [0.067, 0.66, 5.9, null], "600 K": [0.062, 0.62, 5.7, null], "900 K": [0.058, 0.57, 5.4, null]}, "conductivity_over_relaxation_time_by_axis_1e18_per_ohm_m_s": {"a": {"300 K": [0.087, 0.86, 7.7, null], "600 K": [0.081, 0.8, 7.4, null], "900 K": [0.075, 0.75, 7.0, null]}, "c": {"300 K": [0.026, 0.26, 2.4, null], "600 K": [0.025, 0.24, 2.3, null], "900 K": [0.022, 0.22, 2.0, null]}}, "undoped_seebeck_coefficient_microvolt_per_K": {"600 K": -299, "900 K": -215}, "undoped_seebeck_coefficient_with_scattering_by_density_of_states_microvolt_per_K": {"600 K": -700, "900 K": -541}, "undoped_seebeck_coefficient_by_axis_microvolt_per_K": {"a": {"600 K": -360, "900 K": -252}, "c": {"600 K": 9, "900 K": -17}}, "undoped_conductivity_over_relaxation_time_1e18_per_ohm_m_s": {"600 K": 1.6e-05, "900 K": 0.0019}, "undoped_conductivity_over_relaxation_time_by_axis_1e18_per_ohm_m_s": {"a": {"600 K": 2e-05, "900 K": 0.0024}, "c": {"600 K": 7.6e-06, "900 K": 0.00087}}, "undoped_carriers_of_each_sign_per_cm3": {"600 K": 160000000000000.0, "900 K": 2.1e+16}, "fermi_level_above_the_conduction_band_bottom_eV": {"300 K": [-0.05, 0.02, 0.16, null], "600 K": [-0.16, -0.04, 0.14, null], "900 K": [-0.3, -0.11, 0.11, null]}, "conductivity_mass_in_electron_masses": {"300 K": [0.42, 0.43, 0.47, null], "600 K": [0.45, 0.46, 0.5, null], "900 K": [0.49, 0.49, 0.53, null]}, "seebeck_mass_in_electron_masses": {"300 K": [0.46, 0.46, 0.48, null], "600 K": [0.47, 0.48, 0.49, null], "900 K": [0.49, 0.49, 0.51, null]}, "highest_power_factor_over_relaxation_time_1e10_W_per_m_K2_s": {"300 K": 3.1, "600 K": 8.4, "900 K": 15}, "doping_at_that_power_factor_per_cm3": {"300 K": 3e+19, "600 K": 8e+19, "900 K": 2e+20}, "seebeck_coefficient_at_that_power_factor_microvolt_per_K": {"300 K": -136, "600 K": -135, "900 K": -134}, "gap_of_these_bands_eV": 1.27}, "ground_state": {"method": "r²SCAN", "program": "dft", "energy_above_hull_meV_per_atom": 34, "magnetic_order": "none"}, "notes_on_the_results": {"notes": ["The bands have a gap of 1.27 eV, against a gap of 1.31 eV without spin–orbit coupling.", "Within 0.3 eV of their bottom, the conduction bands have minima at the zone-boundary point k = (0, 0, 1) (one valley). Here k is in the reciprocal axes of the conventional cell. Valleys with a barrier of under 15 meV between them count as one.", "The undoped values hang on the gap, and the coefficient above all on the assumption that electrons and holes have the same relaxation time. At 600 and 900 K they hold only for a perfect crystal, since a real one's defects can outnumber so few carriers. At 600 K the coefficient can be tens of μV/K off, since the sums count no state over 18 kT from the Fermi level. At 300 K the gap is too wide for the sums to give them.", "A null Seebeck coefficient at one doping is where the Fermi level would lie over 0.5 eV beyond the gap, which wasn't calculated."]}, "run_times": {"this_property": ["r²SCAN+SOC single point with band energies, 3 runs (7 atoms, 75 k-points): from 10 s (bands at 25 k-points) to 13 s (bands at 51 k-points) on 16 vCPUs (AMD EPYC), summing to 34 s.", "BoltzTraP2, band interpolation and Boltzmann transport (7 atoms, 16 bands, 78 irreducible k-points): 6 s on 4 vCPUs (AMD EPYC).", "BoltzTraP2, band interpolation and search for valleys (7 atoms, 16 bands, 78 irreducible k-points): 3 s on 4 vCPUs (AMD EPYC).", "Together these used 9.7 vCPU-minutes."]}}